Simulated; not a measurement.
{"formula": "TlMnFeCl6", "space_group": "P312", "property": "relaxed structure and formation energy", "method": {"name": "r²SCAN+U+rVV10 (U = 1.7 eV on Mn and 2.5 eV on Fe)", "program": "our DFT code", "known_error": "On oxides and halides with a U in our tests, it missed measured formation enthalpies by 0.03 eV per atom and volumes by 2% on average. Its competing phases and elements may have used any of our builds. Put on one zero, their energies agreed within 0.13 meV per atom in nine of ten, but about one magnetic run in fifty ended in another state."}, "notes": ["A learned potential took the relaxation's first steps, and DFT finished it. No distortion of lower symmetry was looked for, except any that an order of spins or orbitals brings, so the crystal may be unstable against one.", "The values with spin–orbit coupling rest on a further run, with no atom moved and the spins started along c. All the others leave it out. In our tests on six compounds, our DFT code and VASP differed by 0.01 eV per atom on average in the coupling's effect on the formation energy.", "The hull is built from a list of measured and predicted phases of these elements, in the same method. Most of those were relaxed by a learned potential and then loosely by DFT, which in a few left the potential's cell as it was.", "The energies of the metals with a U, and of O₂, F₂ and Cl₂, each have a shift that is fitted to measured formation enthalpies.", "The formation energy is relative to hcp Tl, Mn's fitted energy, Fe's fitted energy and Cl₂'s fitted energy.", "Our list of phases has no other structure of this formula, so none was compared.", "Its gap is called direct or indirect in the zone of the magnetic cell, which is twice as large as the crystal's primitive cell and folds its bands.", "In our tests on five chlorides and bromides, the gap in r²SCAN with a U was up to 1.5 eV too narrow.", "r²SCAN+U+rVV10 can choose the wrong magnetic order, or give one to a crystal that really has none."], "values": {"formation_energy_eV_per_atom": -1.266, "energy_above_hull_meV_per_atom": 24, "band_gap_eV": 1.4, "gap_is_direct": false, "least_direct_gap_eV": 1.42, "density_g_per_cm3": 3.59, "volume_Å3_per_atom": 27.12, "magnetic_order": "antiferromagnetic", "kind_of_order_is_decided_in_this_method": true, "net_moment_μB_per_formula_unit": 0.0, "formation_energy_with_spin_orbit_eV_per_atom": -1.245, "band_gap_with_spin_orbit_eV": 1.34, "dimensions_of_bonding": 3, "is_polar": false, "nearest_neighbours_Å": {"Fe–Cl": 2.4, "Mn–Cl": 2.52, "Tl–Cl": 3.13}, "neighbours": {"Tl": "6 Cl at 3.13 Å [TlCl₆ octahedron, angles 83 to 99°]", "Mn": "6 Cl at 2.52 Å [MnCl₆ octahedron, angles 80 to 97°]", "Fe": "6 Cl at 2.40 Å [FeCl₆ octahedron, angles 85 to 97°]", "Cl": "1 Fe at 2.40 Å, 1 Mn at 2.52 Å (Fe–Cl–Mn 98°) and 1 Tl at 3.13 Å"}, "shortest_distances_of_other_pairs_Å": {"Mn–Fe": 3.71}, "lowest_mixture_of_other_formulas": [{"formula": "TlMnCl3", "space_group": "Pnma", "share_of_atoms": 0.556, "formation_energy_eV_per_atom": -1.48, "structure_is_from": "the Materials Project"}, {"formula": "FeCl3", "space_group": "R-3", "share_of_atoms": 0.444, "formation_energy_eV_per_atom": -1.054, "structure_is_from": "the Materials Project"}], "energy_above_that_mixture_meV_per_atom": 24}, "structure": {"cell": {"a": 6.426, "c": 6.827}, "sites": [["Tl", "1a", 0, 0, 0], ["Mn", "1d", "1/3", "2/3", 0.5], ["Fe", "1f", "2/3", "1/3", 0.5], ["Cl", "6l", 0.3804, 0.0149, 0.2954]], "relaxed_in": "r²SCAN+U+rVV10 (U = 1.7 eV on Mn and 2.5 eV on Fe)", "before_relaxation": {"source": "a calculated one from the Alexandria database", "space_group": "C2", "cell": {"a": 6.516, "b": 11.024, "c": 7.084, "beta": 91.21}, "sites": [["Tl", "2a", 0, 0, 0], ["Mn", "2b", 0, 0.3325, 0.5], ["Fe", "2b", 0, 0.6701, 0.5], ["Cl", "4c", 0.1205, 0.5004, 0.6995], ["Cl", "4c", 0.1789, 0.8082, 0.7028], ["Cl", "4c", 0.1918, 0.1838, 0.6924]]}}, "notes_on_the_results": {"notes": ["The crystal's relaxation began in space group C2 with 9 atoms in the primitive cell, and ended within 0.03 Å of the higher symmetry of space group P312.", "Through its 6 Cl, Tl shares corners with 6 Mn and 6 Fe. Through its 6 Cl, Mn shares edges with 3 Fe, and corners with 6 Tl. Through its 6 Cl, Fe shares edges with 3 Mn, and corners with 6 Tl.", "Occupations of the d shells' natural orbitals, out of 1 for each spin, with U = 2.5 eV on Fe and 1.7 eV on Mn: Mn, majority 1.00 × 3, 0.99 × 2 and minority 0.10 × 2, 0.03 × 2, 0.02; Fe, majority 1.00 × 5 and minority 0.33 × 2, 0.09 × 2, 0.07."]}, "run_times": {"relaxation_and_ground_state": ["The learned potential PET-OMat, first guess at the structure, which DFT may not use (9 atoms): 8 s on 4 vCPUs (AMD EPYC).", "Our DFT code, r²SCAN+U+rVV10 single point, 9 runs (spin-polarised): from 12 s (9 atoms, 3×3×3 k-mesh, light settings) to 37 s (9 atoms, 45 k-points) on 4 vCPUs (Intel Xeon), summing to 3.2 min.", "Our DFT code, r²SCAN+U+rVV10 single point, 4 runs (18 atoms, 18 k-points, spin-polarised, light settings): 10 to 18 s each on 16 vCPUs (Intel Xeon), summing to 53 s.", "Our DFT code, r²SCAN+U+rVV10 relaxation, 8 runs (spin-polarised): from 14 s (18 atoms, 24 k-points, 7 steps) to 68 s (18 atoms, 96 k-points, 2 steps) on 16 vCPUs, summing to 3.7 min.", "Our DFT code, r²SCAN+U+rVV10 single point with band energies, 4 runs (18 atoms, spin-polarised): from 7 s (18 k-points, bands at 10 k-points) to 55 s (96 k-points, bands at 38 k-points) on 16 vCPUs, summing to 2.5 min.", "Our DFT code, r²SCAN+U+rVV10+SOC single point with band energies (18 atoms, 18 k-points, bands at 10 k-points): 27 s on 16 vCPUs (Intel Xeon).", "Together these used 2.3 vCPU-hours."]}}